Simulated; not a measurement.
{"series": "Ions by the loss of X from Pd(hfac)X, in the gas", "what_changes": "the ligand X", "about": "These values are gathered from the members' own records, and the series may have further members that aren't given here. A pair of members is compared in the methods that have both. The methods disagree on it if two put it in opposite orders, each by more than any stated margin, and it's otherwise too close to tell if one is within that margin. Signs are counted likewise. A percentage is null where the mean size is within the margin. Agreement between methods doesn't show that they're right.", "quantities": [{"quantity": "the threshold at 0 K of dissociative attachment, with the electron on what is lost, in eV", "methods_and_checks": ["A threshold is the least energy that an electron has to bring for the parts at rest, with no barrier or resonance calculated, and a negative one means that the step gives out energy. Single points in PySCF, in a triple-zeta basis with diffuse functions (quadruple zeta for CCSD(T)), on ωB97X-D3(BJ) structures, with a shared spin–orbit shift and, unless the value is vertical, zero-point energy. A member may never have been made. Each ion has the lowest form that any start reached. Other isomers weren't searched for, and may lie lower. Thresholds of attachment aren't checked against measurements."], "members": [{"member": "e⁻ + PdH(hfac) → Pd(hfac) + H⁻ (X = H)", "ωB97M-V": 1.3, "PBE0-D3(BJ)": 1.46, "r²SCAN-D4": 1.6, "B2GP-PLYP-D3(BJ)": 1.6}, {"member": "e⁻ + PdF(hfac) → Pd(hfac) + F⁻ (X = F)", "ωB97M-V": -0.24, "PBE0-D3(BJ)": -0.09, "r²SCAN-D4": 0.24, "B2GP-PLYP-D3(BJ)": -0.28}, {"member": "e⁻ + Pd(NH2)(hfac) → Pd(hfac) + NH2⁻ (X = NH2, amido)", "ωB97M-V": 1.27, "PBE0-D3(BJ)": 1.49, "r²SCAN-D4": 1.71, "B2GP-PLYP-D3(BJ)": 1.44}, {"member": "e⁻ + Pd(OH)(hfac) → Pd(hfac) + OH⁻ (X = OH, hydroxo)", "ωB97M-V": 0.53, "PBE0-D3(BJ)": 0.71, "r²SCAN-D4": 0.98, "B2GP-PLYP-D3(BJ)": 0.57}, {"member": "e⁻ + Pd(hfac)2 → Pd(hfac) + hfac⁻ (X = hfac, hexafluoroacetylacetonato)", "ωB97M-V": -0.68, "PBE0-D3(BJ)": -0.49, "r²SCAN-D4": -0.13, "B2GP-PLYP-D3(BJ)": -0.5}], "agreement": {"margin": 0.05, "all methods": {"on_each_member's_sign": {"agree": 4, "disagree": 1}, "on_each_pair's_order": {"agree": 9, "disagree": 1}}, "PBE0-D3(BJ) against ωB97M-V": {"on_each_member's_sign": {"agree": 5, "disagree": 0}, "on_each_pair's_order": {"agree": 9, "disagree": 0, "too_close_to_tell": 1}, "mean_difference": 0.18, "mean_absolute_difference_as_percent_of_the_mean_size": 22.4, "mean_absolute_difference_in_changes_between_members_as_percent_of_their_mean_size": 3.1}, "r²SCAN-D4 against ωB97M-V": {"on_each_member's_sign": {"agree": 4, "disagree": 1}, "on_each_pair's_order": {"agree": 9, "disagree": 0, "too_close_to_tell": 1}, "mean_difference": 0.444, "mean_absolute_difference_as_percent_of_the_mean_size": 55.2, "mean_absolute_difference_in_changes_between_members_as_percent_of_their_mean_size": 9.9}, "B2GP-PLYP-D3(BJ) against ωB97M-V": {"on_each_member's_sign": {"agree": 5, "disagree": 0}, "on_each_pair's_order": {"agree": 9, "disagree": 0, "too_close_to_tell": 1}, "mean_difference": 0.13, "mean_absolute_difference_as_percent_of_the_mean_size": 18.2, "mean_absolute_difference_in_changes_between_members_as_percent_of_their_mean_size": 15.0}}}, {"quantity": "the threshold at 0 K of dissociative ionisation, in eV", "methods_and_checks": ["A threshold is the least energy that an electron has to bring for the parts at rest, with no barrier or resonance calculated, and a negative one means that the step gives out energy. Single points in PySCF, in a triple-zeta basis with diffuse functions (quadruple zeta for CCSD(T)), on ωB97X-D3(BJ) structures, with a shared spin–orbit shift and, unless the value is vertical, zero-point energy. A member may never have been made. Each ion has the lowest form that any start reached. Other isomers weren't searched for, and may lie lower. The check that follows covers only the members that are marked as within it. On 16 measured thresholds of dissociative ionisation (of halomethanes, three hydrides and three carbonyls), ωB97M-V is off by a mean of 0.25 eV (2.1%), which passes the limit of 3% that was set beforehand, as do its trends."], "members": [{"member": "e⁻ + PdH(hfac) → Pd(hfac)⁺ + H + 2 e⁻ (X = H)", "ωB97M-V": 10.97, "PBE0-D3(BJ)": 10.73, "r²SCAN-D4": 10.68, "B2GP-PLYP-D3(BJ)": 10.94}, {"member": "e⁻ + PdF(hfac) → Pd(hfac)⁺ + F + 2 e⁻ (X = F)", "ωB97M-V": 11.99, "PBE0-D3(BJ)": 11.82, "r²SCAN-D4": 11.93, "B2GP-PLYP-D3(BJ)": 11.9}, {"member": "e⁻ + Pd(NH2)(hfac) → Pd(hfac)⁺ + NH2 + 2 e⁻ (X = NH2, amido)", "ωB97M-V": 10.84, "PBE0-D3(BJ)": 10.72, "r²SCAN-D4": 10.65, "B2GP-PLYP-D3(BJ)": 10.91}, {"member": "e⁻ + Pd(OH)(hfac) → Pd(hfac)⁺ + OH + 2 e⁻ (X = OH, hydroxo)", "ωB97M-V": 11.13, "PBE0-D3(BJ)": 10.98, "r²SCAN-D4": 11.0, "B2GP-PLYP-D3(BJ)": 11.13}, {"member": "e⁻ + Pd(hfac)2 → Pd(hfac)⁺ + hfac + 2 e⁻ (X = hfac, hexafluoroacetylacetonato)", "ωB97M-V": 12.22, "PBE0-D3(BJ)": 12.19, "r²SCAN-D4": 12.29, "B2GP-PLYP-D3(BJ)": 12.5}], "agreement": {"margin": 0.05, "all methods": {"on_each_member's_sign": {"agree": 5, "disagree": 0}, "on_each_pair's_order": {"agree": 9, "disagree": 0, "too_close_to_tell": 1}}, "PBE0-D3(BJ) against ωB97M-V": {"on_each_member's_sign": {"agree": 5, "disagree": 0}, "on_each_pair's_order": {"agree": 9, "disagree": 0, "too_close_to_tell": 1}, "mean_difference": -0.142, "mean_absolute_difference_as_percent_of_the_mean_size": 1.2, "mean_absolute_difference_in_changes_between_members_as_percent_of_their_mean_size": 12.4}, "r²SCAN-D4 against ωB97M-V": {"on_each_member's_sign": {"agree": 5, "disagree": 0}, "on_each_pair's_order": {"agree": 9, "disagree": 0, "too_close_to_tell": 1}, "mean_difference": -0.12, "mean_absolute_difference_as_percent_of_the_mean_size": 1.3, "mean_absolute_difference_in_changes_between_members_as_percent_of_their_mean_size": 22.5}, "B2GP-PLYP-D3(BJ) against ωB97M-V": {"on_each_member's_sign": {"agree": 5, "disagree": 0}, "on_each_pair's_order": {"agree": 9, "disagree": 0, "too_close_to_tell": 1}, "mean_difference": 0.046, "mean_absolute_difference_as_percent_of_the_mean_size": 0.8, "mean_absolute_difference_in_changes_between_members_as_percent_of_their_mean_size": 22.2}}}, {"quantity": "the threshold at 0 K of dissociative attachment, with the electron on what remains, in eV", "methods_and_checks": ["A threshold is the least energy that an electron has to bring for the parts at rest, with no barrier or resonance calculated, and a negative one means that the step gives out energy. Single points in PySCF, in a triple-zeta basis with diffuse functions (quadruple zeta for CCSD(T)), on ωB97X-D3(BJ) structures, with a shared spin–orbit shift and, unless the value is vertical, zero-point energy. A member may never have been made. Each ion has the lowest form that any start reached. Other isomers weren't searched for, and may lie lower. Thresholds of attachment aren't checked against measurements."], "members": [{"member": "e⁻ + PdH(hfac) → Pd(hfac)⁻ + H (X = H)", "ωB97M-V": 0.27, "PBE0-D3(BJ)": 0.32, "r²SCAN-D4": 0.58, "B2GP-PLYP-D3(BJ)": 0.18}, {"member": "e⁻ + PdF(hfac) → Pd(hfac)⁻ + F (X = F)", "ωB97M-V": 1.29, "PBE0-D3(BJ)": 1.42, "r²SCAN-D4": 1.83, "B2GP-PLYP-D3(BJ)": 1.14}, {"member": "e⁻ + Pd(NH2)(hfac) → Pd(hfac)⁻ + NH2 (X = NH2, amido)", "ωB97M-V": 0.14, "PBE0-D3(BJ)": 0.31, "r²SCAN-D4": 0.54, "B2GP-PLYP-D3(BJ)": 0.15}, {"member": "e⁻ + Pd(OH)(hfac) → Pd(hfac)⁻ + OH (X = OH, hydroxo)", "ωB97M-V": 0.44, "PBE0-D3(BJ)": 0.58, "r²SCAN-D4": 0.89, "B2GP-PLYP-D3(BJ)": 0.37}, {"member": "e⁻ + Pd(hfac)2 → Pd(hfac)⁻ + hfac (X = hfac, hexafluoroacetylacetonato)", "ωB97M-V": 1.53, "PBE0-D3(BJ)": 1.78, "r²SCAN-D4": 2.18, "B2GP-PLYP-D3(BJ)": 1.74}], "agreement": {"margin": 0.05, "all methods": {"on_each_member's_sign": {"agree": 5, "disagree": 0}, "on_each_pair's_order": {"agree": 9, "disagree": 0, "too_close_to_tell": 1}}, "PBE0-D3(BJ) against ωB97M-V": {"on_each_member's_sign": {"agree": 5, "disagree": 0}, "on_each_pair's_order": {"agree": 9, "disagree": 0, "too_close_to_tell": 1}, "mean_difference": 0.148, "mean_absolute_difference_as_percent_of_the_mean_size": 20.2, "mean_absolute_difference_in_changes_between_members_as_percent_of_their_mean_size": 11.6}, "r²SCAN-D4 against ωB97M-V": {"on_each_member's_sign": {"agree": 5, "disagree": 0}, "on_each_pair's_order": {"agree": 9, "disagree": 0, "too_close_to_tell": 1}, "mean_difference": 0.47, "mean_absolute_difference_as_percent_of_the_mean_size": 64.0, "mean_absolute_difference_in_changes_between_members_as_percent_of_their_mean_size": 21.6}, "B2GP-PLYP-D3(BJ) against ωB97M-V": {"on_each_member's_sign": {"agree": 5, "disagree": 0}, "on_each_pair's_order": {"agree": 9, "disagree": 0, "too_close_to_tell": 1}, "mean_difference": -0.018, "mean_absolute_difference_as_percent_of_the_mean_size": 14.4, "mean_absolute_difference_in_changes_between_members_as_percent_of_their_mean_size": 21.6}}}]}